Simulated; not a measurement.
{"material": "amorphous Zn₄₆In₃₅Sn₁₉ oxide", "nominal_atomic_percent": {"In": 14.8, "O": 57.72, "Sn": 8.03, "Zn": 19.45}, "how_its_cells_were_made": "The learned potential PET-MAD-S 1.6 cooled 6 melts of about 99 atoms (starting temperature 2700 to 3800 K) at 60 to 83 K/ps, with its pressure corrected to DFT's, to 45% of their starting temperature, and then to 300 K in a few ps. VASP, in r²SCAN+rVV10 without spin, then relaxed each glass's atoms and volume at 0 K. Springs kept the hot anions from pairing. So fast a quench leaves more disorder than a real glass has, and the composition may really crystallise or unmix.", "cell": "Number 6 of 6. One cell's values scatter about the glass's.", "atoms_in_the_cell": {"In": 14, "O": 56, "Sn": 8, "Zn": 19}, "structure": {"method": "A learned potential's quench, last relaxed in r²SCAN+rVV10 by our DFT code.", "cubic_cell_side_angstrom": 10.661, "positions_angstrom": {"In": [[1.12, 8.22, 7.05], [7.63, 10.47, 3.37], [1.35, 4.95, 9.12], [6.45, 6.57, 8.23], [6.85, 7.07, 2.71], [8.77, 5.66, 10.6], [2.76, 0.28, 6.43], [10.5, 2.38, 1.35], [8.14, 0.57, 0.47], [4.49, 5.12, 10.35], [9.02, 7.72, 5.21], [0.58, 0.04, 9.13], [0.08, 0.15, 3.89], [8.81, 8.78, 8.49]], "O": [[9.97, 7.25, 6.99], [1.81, 4.76, 3.51], [4.26, 0.88, 9.54], [7.07, 3.32, 5.13], [7.85, 9.39, 1.53], [7.42, 5.15, 7.05], [1.79, 0.66, 0.05], [1.35, 1.34, 2.6], [8.83, 6.73, 1.82], [9.85, 1.21, 10.26], [4.05, 0.15, 1.93], [1.1, 3.27, 10.43], [0.46, 9.38, 2.27], [4.46, 1.64, 6.77], [10.05, 10.09, 7.51], [10.13, 4.35, 5.59], [1.63, 4.27, 7.03], [9.85, 1.64, 5.13], [4.2, 9.81, 5.38], [1.29, 9.69, 5.3], [1.56, 1.67, 8.05], [10.3, 8.9, 10.1], [5.96, 0.97, 3.59], [7.84, 7.35, 9.63], [2.74, 8.67, 0.17], [9.35, 2.4, 7.55], [6.58, 1.84, 0.92], [9.11, 1.04, 2.43], [4.18, 2.97, 3.56], [2.29, 6.96, 5.82], [5.66, 7.59, 1.1], [5.46, 5.62, 3.43], [4.54, 4.61, 6.15], [9.05, 9.71, 4.67], [6.74, 2.34, 8.58], [9.89, 4.98, 8.88], [1.97, 2.0, 5.41], [2.23, 9.64, 8.06], [4.45, 6.69, 8.81], [6.52, 5.07, 10.02], [7.58, 8.21, 6.87], [5.45, 7.02, 6.19], [9.92, 3.87, 2.76], [3.3, 5.74, 1.21], [6.86, 0.26, 6.47], [0.38, 6.04, 0.63], [7.84, 6.24, 4.41], [0.14, 6.97, 4.06], [7.24, 10.18, 9.5], [8.77, 3.59, 0.29], [6.36, 8.82, 4.0], [1.73, 6.93, 8.71], [4.0, 3.07, 0.74], [3.05, 8.64, 2.88], [3.35, 3.95, 8.97], [5.14, 9.35, 8.0]], "Sn": [[5.75, 0.64, 8.26], [2.21, 10.12, 1.57], [2.83, 2.2, 9.92], [4.97, 1.9, 2.03], [5.9, 9.02, 6.1], [0.41, 2.68, 6.51], [6.23, 5.28, 5.27], [0.08, 5.65, 2.57]], "Zn": [[3.45, 3.33, 7.03], [3.75, 4.89, 2.9], [3.77, 7.55, 1.45], [9.68, 2.98, 9.33], [1.13, 7.63, 10.4], [8.82, 0.47, 6.4], [1.84, 8.11, 4.23], [6.91, 3.22, 10.28], [9.4, 5.38, 7.08], [4.6, 9.75, 3.51], [5.45, 2.06, 5.13], [9.64, 8.56, 1.33], [3.63, 8.6, 9.04], [6.65, 8.71, 10.65], [3.74, 6.29, 6.9], [8.93, 3.3, 4.33], [2.21, 2.75, 3.65], [1.23, 5.37, 5.35], [7.56, 3.15, 7.08]]}}, "density": {"method": "The volume that VASP's r²SCAN+rVV10 gave after the learned potential's quench.", "known_error": "It was 4% from the measured density (root mean square) in 45 oxide glasses and dense films.", "g_per_cm3": 6.43}, "thermal_conductivity": {"method": "Calculated by the harmonic theory of Allen and Feldman, in r²SCAN+rVV10 without spin, by our plane-wave PAW DFT code. That relaxed the cell's atoms again at its volume, to 0.003 eV/Å, and found its force constants by perturbation theory, at 500 eV and Γ. They were interpolated to 4×4×4 wavevectors, with the long-ranged forces of the Born charges. A mode's diffusivity sums its couplings to the others by the heat flux, and we gave that sum's delta function a Gaussian's standard deviation of 1 meV, which is four spacings of the lower half of the modes. The modes have Bose–Einstein statistics, and the structure is frozen at every temperature. Anharmonicity, the long free paths of sound waves, any electrons' heat and a film's interfaces are left out.", "known_error": "It usually reads low, and it failed its check on films. For about 55 bulk oxide glasses at room temperature, it gave a median 0.8 of the measured value, and 0.65 to 1.1 for eight in ten. About a quarter of those were measured as diffusivities, which we multiplied by our own heat capacities. For 19 oxide and nitride films the median was 0.8 too, but that range was 0.5 to 1.6, and it predicted the changes between one laboratory's films no better than assuming none. In–Zn and In–Ga–Zn oxides read 0.45 to 0.75, and no oxide of Hf or Zr could be checked. Other temperatures are nearly unchecked, and the cold values can be much lower still, as Si₃N₄'s was at 100 K.", "at_300_k_w_per_m_k": 0.79, "along_x_y_and_z_at_300_k_w_per_m_k": [0.786, 0.785, 0.8], "by_temperature_w_per_m_k": {"100 K": 0.458, "150 K": 0.594, "200 K": 0.686, "250 K": 0.748, "300 K": 0.79, "400 K": 0.841, "500 K": 0.868, "600 K": 0.884}}, "dielectric_response": {"method": "Perturbation theory in r²SCAN+rVV10 by our DFT code, on a shifted 2×2×2 mesh, with the ions' part from the harmonic modes at Γ. One soft mode can dominate that part in a cell.", "known_error": "These weren't themselves checked against measurements. In 356 oxide cells both constants were a median 2% above those of a method in VASP, whose static constant erred by about 25% against measured oxides. That one was 1.6 to 1.8 times too high for five of nine films with much La or Zr, and only 0.4 to 0.6 of the four highest measured constants, those of Nb₂O₅, SrTa₂O₆, LaLuO₃ and a bismuth borate.", "electronic_dielectric_constant": 4.42, "static_dielectric_constant": 16.5, "mean_born_charges_e": {"In": 3.26, "O": -2.12, "Sn": 3.98, "Zn": 2.16}}, "run_times": ["r²SCAN+rVV10 relaxation, perturbation theory with a field and Allen–Feldman sums in our DFT code (97 atoms): 626 s on 16 vCPUs (AMD EPYC)."]}